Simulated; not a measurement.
{"formula": "La6C2NCl3", "space_group": "C2/m", "property": "electric field gradients and quadrupole couplings", "method": {"name": "r²SCAN", "program": "dft", "known_error": "In our tests on 74 crystals, 83 quadrupole couplings of various elements lay typically 10% from the measured ones, and within 25% four times in five, though small ones can be far off."}, "notes": ["The gradients are for atoms at rest. Vzz is the tensor's principal value of largest size. A coupling is the size of eQVzz/h, for the isotope's tabulated quadrupole moment Q (Stone, IAEA, INDC(NDS)-0833, 2021). A site's number counts its element's sites in the structure's order."], "caution": "Some of these results are doubtful; see the notes after them.", "values": {"sites": {"La1": {"Vzz_1e21_V_per_m2": 2.08, "asymmetry": 0.85, "isotope": "139La", "quadrupole_coupling_size_MHz": 10.3, "highest_NQR_line_MHz": 2.05}, "La2": {"Vzz_1e21_V_per_m2": 2.09, "asymmetry": 0.67, "isotope": "139La", "quadrupole_coupling_size_MHz": 10.4, "highest_NQR_line_MHz": 2.12}, "C": {"Vzz_1e21_V_per_m2": 0.55, "asymmetry": 0.02}, "N": {"Vzz_1e21_V_per_m2": 0.47, "asymmetry": 0.13, "isotope": "14N", "quadrupole_coupling_size_MHz": 0.231, "highest_NQR_line_MHz": 0.181}, "Cl1": {"Vzz_1e21_V_per_m2": 2.08, "asymmetry": 0.3, "Vzz_axis": "at 45° to its shortest bond (to La)", "isotope": "35Cl", "quadrupole_coupling_size_MHz": 4.12, "highest_NQR_line_MHz": 2.09}, "Cl2": {"Vzz_1e21_V_per_m2": 2.07, "asymmetry": 0.16, "Vzz_axis": "at 44° to its shortest bond (to La)", "isotope": "35Cl", "quadrupole_coupling_size_MHz": 4.1, "highest_NQR_line_MHz": 2.06}}}, "structure": {"cell": {"a": 6.611, "b": 11.449, "c": 7.642, "beta": 106.77}, "sites": [["La", "4i", 0.2659, 0, 0.8075], ["La", "8j", 0.229, 0.165, 0.1919], ["C", "4g", 0, 0.3337, 0], ["N", "2a", 0, 0, 0], ["Cl", "2d", 0, 0.5, 0.5], ["Cl", "4h", 0, 0.1696, 0.5]], "relaxed_in": "r²SCAN", "starting_structure": "a calculated one from the Alexandria database"}, "ground_state": {"method": "r²SCAN", "program": "dft", "energy_above_hull_meV_per_atom": 0, "magnetic_order": "none"}, "notes_on_the_results": {"notes": ["By Löwdin's projections, Cl1's p orbital along the axis of Vzz holds 1.77 electrons, and the two across it 1.83 each on average; Cl2's p orbital along the axis of Vzz holds 1.77 electrons, and the two across it 1.83 each on average. These counts move charge from anions to cations, so they compare only between sites with like neighbours, and to about 0.03 electron. In our tests an imbalance of under 0.2 electron followed the gradient poorly.", "At La1, La2, C and N, a coarser mesh of k-points may change the gradient by up to a quarter, or by 0.04 × 10²¹ V/m² where it is small.", "Where the asymmetry is near 1, Vzz's sign and axis say little."]}, "run_times": {"this_property": ["r²SCAN single point with electric field gradients, 2 runs (12 atoms): 16 s (360 k-points) and 23 s (672 k-points) on 16 vCPUs (Intel Xeon).", "r²SCAN single point (12 atoms, 360 k-points): 26 s on 16 vCPUs (Intel Xeon).", "Together these used 17 vCPU-minutes."]}}